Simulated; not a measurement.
{"formula": "CoNb3S6", "space_group": "P6_322", "property": "surface energy and work function", "of": {"face": "(0 0 0 1)", "terminations": ["Co, with 3 S at 1.44 Å beneath it as cut", "3 S, with 3 Nb at 1.56 Å beneath it as cut"]}, "method": {"name": "r²SCAN on a slab", "program": "dft", "known_error": "In our r²SCAN tests on four faces of Fe and Ni, work functions were 0.25 to 1.0 eV too low, and Fe's mean surface energy matched measurement; other magnets' are untested."}, "notes": ["The slab was started in the crystal's magnetic order, and no other was tried at the face.", "The surface stress is rough: in our test on one face of a metal, it went from 0.8 to 1.9 N/m with the mesh and the thickness.", "The moments are sizes, for each element's outermost atoms, however deep those lie. Each is within a sphere whose radius is about 0.4 of its atom's shortest bond, so a change in that bond at the face changes the value by that alone.", "The cut breaks 10.3 Co–S (2.40 to 2.41 Å) and 3.4 Co–Nb (3.02 Å) bonds per nm², for the two new faces together.", "The slab's two sides differ, so its energy and stress are their means, and any pair of numbers is in the order of the terminations.", "The slab is bare and stoichiometric. A learned potential (PET-OMat) chose its cut and starting positions, from which r²SCAN relaxed it, with its middle held. A reconstruction may have been missed, and no other thickness was tried.", "The remaining notes are on the crystal's structure and ground state.", "Without a U, r²SCAN can turn an insulating sulfide or selenide with moments into a metal, as r²SCAN did GaV₄S₈ in our tests, though most such metals had no gap in HSE06 either.", "r²SCAN can give a metal moments that are too large, or that the real one lacks, and can choose the wrong order."], "caution": "The crystal's structure or ground state is in some doubt; see the notes after the results.", "structure": {"cell": {"a": 5.802, "c": 11.982}, "sites": [["Co", "2c", "1/3", "2/3", 0.25], ["Nb", "2a", 0, 0, 0], ["Nb", "4f", "1/3", "2/3", 0.5019], ["S", "12i", 0.0015, 0.3336, 0.3701]], "relaxed_in": "r²SCAN", "starting_structure": "a calculated one from the Materials Project", "slab": {"atoms": 40, "thickness_A": 12.0, "surface_cell": {"a": 5.8, "b": 10.05, "gamma": 90.0}}}, "values": {"mean_surface_energy_J_per_m2": 0.64, "work_function_eV": [3.58, 6.19], "mean_tensile_surface_stress_averaged_over_directions_N_per_m": -0.2, "outer_atoms_move_out_from_slab_middle_A": [{"Co": -0.37}, {"S": -0.01}], "moment_within_spheres_of_topmost_atoms_μB": [{"Co": 1.8}, {"Co": 2.04}], "their_moment_within_spheres_in_the_crystal_μB": [{"Co": 2.09}, {"Co": 2.09}]}, "ground_state": {"method": "r²SCAN", "program": "dft", "energy_above_hull_meV_per_atom": 0, "magnetic_order": "antiferromagnetic"}, "notes_on_the_results": {"notes": ["Another cut of this face gives 0.58 J/m².", "The remaining notes are on the crystal's structure and ground state.", "In its magnetic order, a distortion shifts atoms by up to 0.01 Å, which is averaged out in the structure that is given."]}, "run_times": {"this_property": ["The learned potential PET-OMat, first guess at the structure, which DFT may not use (40 atoms): 12 s on 4 vCPUs (AMD EPYC).", "The learned potential PET-OMat, screening and relaxations of candidate slabs, 5 runs: from 10 s (at most 96 atoms) to 4.0 min (at most 152 atoms, 3 faces) on 16 vCPUs, summing to 10 min.", "r²SCAN relaxation in a fixed cell, 4 runs (28 k-points, spin-polarised, cell with vacuum): from 2.0 min (40 atoms, 4 steps) to 12 min (80 atoms, 11 steps) on 16 vCPUs (AMD EPYC), summing to 25 min.", "r²SCAN relaxation in a fixed cell, 2 runs (120 atoms, 12 k-points, spin-polarised, cell with vacuum): 8.0 min (7 steps) and 41 min (23 steps) on 32 vCPUs (AMD EPYC).", "r²SCAN single point, 7 runs (spin-polarised): from 2.2 min (40 atoms, 60 k-points, cell with vacuum) to 11 min (80 atoms, 50 k-points, cell with vacuum) on 16 vCPUs (AMD EPYC), summing to 35 min.", "r²SCAN single point, 2 runs (120 atoms, 25 k-points, spin-polarised, cell with vacuum): 8.4 to 9.2 min each on 32 vCPUs (AMD EPYC).", "Together these used 54 vCPU-hours.", "These runs were for 6 cuts of its faces together."]}}